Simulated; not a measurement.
{"material": "amorphous Si₇₉Li₂₁ oxide", "family": "silicate glasses and oxynitrides", "design": {"base": "Si", "second": "Li", "second_percent": 21, "third": null, "third_percent": 0, "fourth": null, "fourth_percent": 0, "nitrogen": 0}, "nominal_atomic_percent": {"Li": 7.82, "O": 62.76, "Si": 29.42}, "method": "One cell of this glass, which learned potentials quenched from the melt and DFT then relaxed. One cell's values scatter about the glass's. Springs kept the hot anions from pairing. So fast a quench leaves more disorder than a real glass has, and the composition may really crystallise or unmix. VASP then calculated the cells in r²SCAN+rVV10 at one k-point, without spin. A cell counts as relaxed if no force is over 0.15 eV/Å. A learned potential proposes how the ions follow a strain or a field, and directions in which it slides are pinned. That can leave one cell's modulus a fifth too high. The moduli are Voigt's averages, an upper bound. Neighbours are counted within 1.32 times the cation's usual distance to its three nearest anions, and their means are over the cations. The mean bond length averages each kind of bond's median. The formation energy is from the elements' crystals and molecules, whose runs had their own cutoff and k-meshes, with no correction. The electrons' responses are plain r²SCAN's. The spectrum is of independent electrons on a finer mesh, with the empty bands raised by HSE06's shift. Tauc's line is fitted where α is 30,000 to 200,000 per cm, and no gap is given where it ends well below the cells' lowest transitions. The index is at 633 nm, from ε∞ in a finite field, with that spectrum's dispersion.", "check_against_measurements": {"summary": "Against measurements on dense films and bulk glasses of oxides and oxynitrides, this method's mean error, and its root-mean-square error in a change, were: density 1% low and 5% (45 cases); Young's modulus 18% low and 21% (29 cases); index 1% high and 3% (34 cases); dielectric constant κ 3% low and 37% (76 cases); Tauc gap 13% low and 23% (31 cases, and 1 with no value). Over amorphous materials of all sorts, they were 1% high and 2% for 50 bond lengths, and 1% high and 13% for 53 coordination numbers. No formation energy or thermal conductivity was compared.", "properties": {"density": {"bar": "met", "least_change_taken_as_resolved": "12%"}, "Young's modulus": {"bar": "missed, with an error in a change of 21% (23% among films), against a bar of 11% and 64% for predicting no change", "least_change_taken_as_resolved": "26%"}, "refractive index": {"bar": "missed, with an error in a change of 4.1% among films, against a bar of 3.5% and 19% for predicting no change", "least_change_taken_as_resolved": "7%"}, "dielectric constant κ": {"bar": "missed, with an error in a change of 37% (45% among films), against a bar of 15% and 90% for predicting no change", "least_change_taken_as_resolved": "45%"}, "Tauc gap": {"bar": "missed, with an error in a change of 23%, against a bar of 9% and 39% for predicting no change", "least_change_taken_as_resolved": "26%"}, "mean bond length": {"bar": "missed, with an error in a change of 2.7% among films, against a bar of 2% and 22% for predicting no change", "least_change_taken_as_resolved": "4%"}, "mean coordination number": {"bar": "missed, with an error in a change of 13% (15% among films), against a bar of 10% and 69% for predicting no change", "least_change_taken_as_resolved": "17%"}}}, "atoms_in_the_cell": {"Li": 8, "O": 64, "Si": 30}, "density_g_per_cm3": 2.369, "youngs_modulus_gpa": 75.022, "mean_coordination": 3.947, "mean_bond_length_angstrom": 1.694, "formation_energy_ev_per_atom": -2.917, "static_dielectric_constant": 4.949, "refractive_index": 1.511, "tauc_gap_ev": 7.167, "bulk_modulus_gpa": 39.034, "shear_modulus_gpa": 31.798, "electronic_dielectric_constant": 2.258, "hse06_gap_between_levels_at_gamma_ev": 5.692, "failures": [], "structure_from_the_learned_potential": {"cubic_cell_side_angstrom": 11.083, "positions_angstrom": {"Li": [[3.477, 10.679, 0.55], [6.48, 10.529, 0.658], [0.218, 5.999, 6.313], [3.937, 8.422, 9.702], [10.452, 5.727, 8.625], [10.603, 10.399, 4.487], [2.062, 3.97, 7.585], [0.02, 9.945, 2.146]], "O": [[1.926, 0.56, 7.774], [5.334, 4.173, 4.574], [0.731, 5.984, 3.381], [7.285, 0.476, 10.623], [7.343, 8.505, 3.754], [0.859, 1.9, 1.371], [0.185, 10.642, 0.331], [7.678, 3.224, 3.774], [3.443, 4.172, 10.76], [5.599, 2.62, 10.26], [5.746, 3.908, 2.033], [3.338, 2.545, 8.722], [0.896, 2.592, 6.29], [4.972, 0.126, 6.47], [7.049, 10.916, 2.84], [9.854, 4.543, 10.204], [10.242, 3.221, 8.027], [2.942, 1.126, 5.251], [7.013, 5.372, 7.416], [4.611, 10.54, 3.937], [6.43, 1.275, 8.238], [10.036, 4.838, 1.689], [7.58, 6.316, 5.154], [9.61, 9.079, 10.319], [0.663, 8.395, 0.86], [2.149, 0.936, 10.428], [6.154, 9.687, 8.271], [3.132, 9.53, 5.712], [7.228, 8.049, 10.0], [9.953, 4.455, 4.288], [8.158, 2.725, 9.552], [5.118, 5.978, 0.47], [9.139, 6.852, 0.289], [5.433, 7.219, 8.371], [4.179, 0.029, 9.02], [3.15, 6.578, 9.693], [0.766, 0.156, 3.422], [4.87, 4.593, 8.647], [7.577, 4.845, 0.485], [10.025, 2.088, 3.151], [1.532, 7.42, 5.345], [0.661, 9.641, 6.489], [7.8, 9.021, 1.234], [9.291, 6.79, 3.26], [4.494, 5.809, 6.404], [9.352, 2.35, 5.67], [0.559, 10.002, 9.111], [2.423, 8.065, 7.761], [2.289, 8.086, 2.866], [10.454, 0.648, 7.295], [3.191, 8.851, 0.317], [7.8, 7.845, 7.347], [10.709, 1.933, 10.187], [1.264, 5.643, 7.976], [3.284, 5.884, 4.09], [2.51, 6.348, 1.053], [0.614, 7.601, 9.631], [5.464, 1.793, 3.522], [1.467, 2.72, 3.734], [4.907, 0.157, 1.401], [9.622, 6.005, 6.961], [2.974, 3.784, 5.682], [9.532, 9.857, 3.132], [6.778, 6.233, 2.587]], "Si": [[2.878, 0.998, 8.992], [2.104, 2.48, 5.179], [3.899, 10.897, 5.312], [9.136, 5.264, 0.412], [5.478, 0.021, 7.979], [8.118, 6.361, 6.691], [0.144, 9.115, 10.471], [6.906, 1.701, 9.77], [2.001, 6.852, 3.86], [6.287, 5.276, 1.376], [0.513, 1.626, 2.93], [8.447, 8.277, 11.036], [1.964, 8.655, 6.324], [4.041, 4.915, 5.142], [8.032, 9.627, 2.778], [0.64, 1.059, 0.027], [9.711, 3.031, 9.553], [6.085, 3.252, 3.472], [10.293, 5.537, 3.129], [0.576, 10.727, 7.716], [10.477, 2.198, 6.803], [7.725, 6.955, 3.693], [5.477, 0.304, 2.848], [6.73, 8.218, 8.479], [1.8, 6.917, 8.783], [5.468, 5.729, 7.701], [4.382, 3.439, 9.646], [9.216, 3.007, 4.188], [2.206, 7.982, 1.21], [3.563, 5.761, 11.071]]}}, "structure_relaxed_by_dft": {"cubic_cell_side_angstrom": 11.045, "positions_angstrom": {"Li": [[3.296, 10.601, 0.563], [6.226, 10.202, 0.583], [0.324, 6.079, 6.264], [3.974, 8.297, 9.642], [10.393, 5.284, 8.375], [10.551, 10.38, 4.535], [2.13, 3.969, 7.597], [0.005, 9.939, 2.179]], "O": [[1.899, 0.644, 7.776], [5.315, 4.108, 4.614], [0.722, 5.991, 3.506], [7.08, 0.149, 10.486], [7.289, 8.539, 3.797], [0.949, 1.924, 1.373], [0.386, 10.611, 0.381], [7.581, 3.126, 3.685], [3.491, 4.103, 10.817], [5.591, 2.466, 10.318], [5.635, 3.982, 2.046], [3.411, 2.586, 8.688], [0.817, 2.653, 6.321], [5.03, 0.397, 6.314], [6.939, 10.908, 2.817], [9.798, 4.474, 10.163], [9.998, 3.167, 8.012], [2.824, 1.139, 5.245], [7.072, 5.331, 7.43], [4.492, 10.514, 3.888], [6.512, 1.32, 8.198], [10.073, 5.003, 1.623], [7.508, 6.314, 5.148], [9.625, 9.174, 10.396], [0.625, 8.339, 0.955], [2.295, 0.941, 10.396], [6.186, 9.686, 7.878], [3.243, 9.585, 5.878], [7.169, 8.311, 9.915], [9.809, 4.451, 4.181], [8.194, 2.474, 9.861], [5.111, 6.028, 0.472], [9.002, 6.858, 0.077], [5.49, 7.22, 8.352], [4.236, 0.039, 8.834], [3.145, 6.467, 9.662], [0.742, 0.198, 3.451], [5.052, 4.589, 8.819], [7.56, 4.82, 0.547], [9.96, 2.112, 3.02], [1.629, 7.461, 5.375], [0.715, 9.639, 6.492], [7.745, 8.952, 1.277], [9.257, 6.852, 3.276], [4.496, 5.68, 6.52], [9.292, 2.317, 5.57], [0.559, 10.001, 9.104], [2.446, 8.029, 7.805], [2.347, 8.034, 2.876], [10.389, 0.641, 7.251], [3.136, 8.759, 0.279], [7.899, 7.789, 7.347], [10.841, 1.919, 10.096], [1.231, 5.613, 7.977], [3.317, 5.861, 4.151], [2.477, 6.273, 1.072], [0.668, 7.621, 9.684], [5.292, 1.802, 3.396], [1.378, 2.782, 3.755], [4.787, 0.065, 1.339], [9.654, 5.913, 6.798], [2.928, 3.775, 5.712], [9.455, 9.927, 3.143], [6.751, 6.277, 2.591]], "Si": [[2.957, 1.026, 8.922], [2.014, 2.513, 5.197], [3.882, 10.955, 5.288], [9.099, 5.296, 0.362], [5.544, 0.103, 7.804], [8.144, 6.311, 6.649], [0.203, 9.1, 10.494], [6.87, 1.523, 9.81], [2.043, 6.835, 3.904], [6.261, 5.312, 1.394], [0.499, 1.659, 2.912], [8.399, 8.356, 10.968], [2.043, 8.679, 6.379], [4.045, 4.867, 5.204], [7.957, 9.649, 2.787], [0.788, 1.075, 0.028], [9.678, 2.929, 9.598], [5.988, 3.228, 3.432], [10.25, 5.588, 3.124], [0.576, 10.729, 7.715], [10.355, 2.195, 6.763], [7.685, 6.992, 3.708], [5.359, 0.293, 2.777], [6.756, 8.279, 8.36], [1.782, 6.877, 8.801], [5.535, 5.688, 7.768], [4.451, 3.395, 9.705], [9.129, 2.981, 4.087], [2.18, 7.908, 1.23], [3.56, 5.708, 0.022]]}}, "run_times": ["melt and quench on the learned potential PET-MAD-S 1.6 (with VASP's single points, to correct its pressure), 5 runs (102 atoms): 7,158 to 9,037 s each on 4 vCPUs (AMD EPYC).", "r²SCAN+rVV10 relaxation in VASP, 6 runs (102 atoms): 247 to 1,111 s each on 16 vCPUs (AMD EPYC, Intel Xeon).", "r²SCAN response to a field in VASP, 4 runs (102 atoms): 652 to 1,185 s each on 16 vCPUs (AMD EPYC, Intel Xeon).", "r²SCAN response to a field in VASP (again, by damped steps, as the Born charges had missed their sum rule), 2 runs (102 atoms): 798 to 2,070 s each on 16 vCPUs (AMD EPYC, Intel Xeon).", "r²SCAN+rVV10 force constants in VASP, 4 runs (102 atoms): 400 to 1,335 s each on 16 vCPUs (AMD EPYC, Intel Xeon).", "r²SCAN+rVV10 elastic constants in VASP, 6 runs (102 atoms): 613 to 1,259 s each on 16 vCPUs (AMD EPYC, Intel Xeon).", "HSE06 levels in VASP, 4 runs (102 atoms): 113 to 152 s each on 16 vCPUs (AMD EPYC, Intel Xeon).", "r²SCAN optical spectrum in VASP, 4 runs (102 atoms): 335 to 878 s each on 16 vCPUs (AMD EPYC, Intel Xeon).", "melt and quench on the learned potential PET-MAD-S 1.6 (102 atoms): 4,475 s on 4 vCPUs (Intel Xeon)."]}